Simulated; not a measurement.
{"formula": "SrAs4", "space_group": "P4_12_12", "property": "band gap under pressure", "method": {"name": "r²SCAN+rVV10, from cells of slightly less and more volume with the shape and atoms relaxed, at 0 K", "program": "dft", "known_error": "In our tests of r²SCAN on nine mostly stiff crystals without moments, the gap's dE/d ln V was on average 1.0 eV from the measured one and its dE/dP 7 meV per GPa, though a soft crystal's error per GPa can be many times that."}, "caution": "Some of these results are doubtful; see the notes after them.", "values": {"gap_slope_with_pressure_meV_per_GPa": -58.3, "gap_slope_with_log_volume_eV": 1.86, "least_direct_gap_slope_with_log_volume_eV": null, "hydrostatic_bulk_modulus_GPa": 32.0}, "structure": {"cell": {"a": 5.865, "c": 17.14}, "sites": [["Sr", "4a", 0.2235, 0.2235, 0], ["As", "8b", 0.0233, 0.0776, 0.6203], ["As", "8b", 0.0984, 0.6811, 0.8013]], "relaxed_in": "r²SCAN+rVV10", "starting_structure": "a guess, made by putting other elements into another crystal's structure, and relaxing or resizing it with learned potentials"}, "ground_state": {"method": "r²SCAN+rVV10", "program": "dft", "energy_above_hull_meV_per_atom": 112, "band_gap_eV": 1.09, "magnetic_order": "none"}, "notes_on_the_results": {"notes": ["With 2% less and more volume (steps of 0.02 in ln V), and the shape and atoms relaxed, the pressure changes by +0.58 and −0.70 GPa, which is a bulk modulus of 32.0 GPa. Each 1% of volume changes a by 0.48% and c by 0.04%.", "The r²SCAN+rVV10 gap changes by −38 meV when squeezed and by +36 meV when stretched, so dE/d ln V is 1.86 eV and dE/dP is −58.3 meV per GPa.", "The least direct gap changes by −53 meV when squeezed and by +12 meV when stretched. Those make no single slope. The squeezed side alone gives a dE/d ln V of 2.65 eV and the stretched side 0.58, and neither counts as a result.", "The remaining notes are on the crystal's structure and ground state.", "At its size, the gap in r²SCAN+rVV10 is typically 20 to 40% too narrow, by our tests, and can be under half the real one."]}, "run_times": {"this_property": ["r²SCAN+rVV10 relaxation in a fixed cell, 7 runs (20 atoms, 100 k-points): from 22 s (1 step) to 2.2 min (5 steps) on 16 vCPUs (Intel Xeon), summing to 8.3 min.", "r²SCAN+rVV10 single point with band energies, 3 runs (20 atoms, 16 k-points): from 18 s (bands at 22 k-points) to 33 s (bands at 21 k-points) on 16 vCPUs (Intel Xeon), summing to 76 s.", "Together these used 2.6 vCPU-hours."]}}